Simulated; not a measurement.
{"formula": "BaAu2GaSn", "space_group": "P4/nmm", "property": "orbital make-up of the electronic states", "method": {"name": "r²SCAN, with Löwdin's projections of the states", "program": "our DFT code", "known_error": "In our tests on 61 crystals, our DFT code and VASP agreed within 0.05 eV on a centre and 1 point on a share nine times in ten, but another choice of orbitals often changes a share by 10 to 60% of itself, and typically moves a centre by 0.1 eV, or by 0.3 for an early metal's d and 0.7 for a metal's p."}, "notes": ["Our DFT code projects the states on free atoms' orbitals, made orthogonal by Löwdin's method, and our own script averages over energy, so counts and shares are approximate.", "A shell's centre is the mean energy of the middle 80% of its filled states, over all its element's atoms, and its marks are the means around their 10% and 90% points. Its count includes its share of the bonds, so a formally empty shell has one too.", "Energies are from the Fermi level, and states are counted down to −12 eV, or −17 for Ba 5p, Ga 4s, Ga 4p, Sn 5s and Sn 5p. A shell may have gaps between its marks, so its centre is a mean and needn't be a level. Weight in a distant band can pull a mark far out, and the centre too.", "Densities of states are of both spins, and are converged to about 5%, except beside narrow peaks and in dips. Those at the Fermi level are averaged over about 0.1 eV, so beside a steep edge they take in its tail.", "The rest of the states lies in shells that aren't named, such as most elements' outer s, or in no orbital, as between the atoms. Most metals' empty p shells aren't projected on, so their neighbours' counts and shares take in part of that weight.", "The empty d shell of Ba is projected on for the shares, and not for the counts.", "The d shell of Ba is wide enough to take in part of the neighbours' states, so its weight at the Fermi level can be too high.", "These states are calculated without spin–orbit coupling, which would split Au 5d, Ba 5p and Sn 5p."], "structure": {"origin_choice": 2, "cell": {"a": 4.742, "c": 10.922}, "sites": [["Ba", "2c", 0.25, 0.25, 0.2553], ["Au", "2a", 0.75, 0.25, 0], ["Au", "2c", 0.25, 0.25, 0.6092], ["Ga", "2b", 0.75, 0.25, 0.5], ["Sn", "2c", 0.25, 0.25, 0.8661]], "relaxed_in": "r²SCAN", "starting_structure": "a calculated one from the Open Quantum Materials Database"}, "values": {"filled_shells": {"Ba 5p": {"electrons_per_atom": 6.0, "centre_eV": -13.53, "lower_mark_eV": -13.7, "upper_mark_eV": -12.8}, "Au 5d": {"electrons_per_atom": 9.6, "centre_eV": -4.82, "lower_mark_eV": -5.8, "upper_mark_eV": -3.6}, "Ga 4s": {"electrons_per_atom": 1.5, "centre_eV": -6.03, "lower_mark_eV": -8.6, "upper_mark_eV": -1.8}, "Ga 4p": {"electrons_per_atom": 2.4, "centre_eV": -2.83, "lower_mark_eV": -7.4, "upper_mark_eV": -0.3}, "Sn 5s": {"electrons_per_atom": 1.7, "centre_eV": -7.29, "lower_mark_eV": -9.1, "upper_mark_eV": -2.1}, "Sn 5p": {"electrons_per_atom": 3.2, "centre_eV": -2.7, "lower_mark_eV": -6.0, "upper_mark_eV": -0.3}}, "states_at_the_fermi_level_per_eV_per_atom": 0.46, "mean_states_per_eV_per_atom_in_ranges_from_the_fermi_level": {"−1.5 to 0 eV": 0.47, "−0.3 to 0 eV": 0.52, "0 to 0.3 eV": 0.43, "0 to 1.5 eV": 0.35}, "shares_at_the_fermi_level_percent": {"Sn 5p": 27, "Ba 5d": 25, "Ga 4p": 25, "Au 5d": 9, "Ga 4s": 3, "Sn 5s": 1, "the rest": 10}, "states_at_the_fermi_level_per_eV_per_atom_of_its_element": {"Ba 5d": 0.57, "Au 5d": 0.1, "Ga 4s": 0.061, "Ga 4p": 0.57, "Sn 5s": 0.034, "Sn 5p": 0.61}}, "ground_state": {"method": "r²SCAN", "program": "our DFT code", "energy_above_hull_meV_per_atom": 3, "magnetic_order": "none"}, "notes_on_the_results": {"notes": ["Within 1.5 eV of the Fermi level the density of states, per eV and atom and averaged over about 0.1 eV, is highest (0.62) at −0.40 eV. It stays above half of that from −2.03 to +1.18 eV, which reaches beyond those 1.5 eV. Within 1.5 eV of the Fermi level it is lowest (0.20) at +1.40 eV."]}, "run_times": {"this_property": ["Our DFT code, r²SCAN single point with density of states, 2 runs (10 atoms, 256 k-points, 1,176-point k-mesh for the density of states): 28 to 29 s each on 16 vCPUs (AMD EPYC).", "Of these, the runs added for the analysis of the shells (methods run: r²SCAN) used 7.5 vCPU-minutes.", "Of these, the runs added for the analysis of the Fermi level (methods run: r²SCAN) used 7.7 vCPU-minutes.", "A calculation may also rest on runs that weren't added for it."]}}